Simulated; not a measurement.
{"series": "on several surfaces: first Si(NMe₂)₄ binds at X–H and loses NMe₂ as HNMe₂; and in this step H₂O replaces the grafted group's NMe₂ with OH, releasing HNMe₂", "what_changes": "the surface", "about": "These values are gathered from the members' own records, and the series may have further members that aren't given here. A pair of members is compared in the methods that have both. The methods disagree on it if two put it in opposite orders, each by more than any stated margin, and it's otherwise too close to tell if one is within that margin. Signs are counted likewise. A percentage is null where the mean size is within the margin. Agreement between methods doesn't show that they're right.", "quantities": [{"quantity": "the adsorption energy, in eV", "methods_and_checks": ["Plane-wave PAW DFT on slabs in VASP 6.6.1, with no zero-point terms. A learned potential proposed the structures, r²SCAN+rVV10 converged them, and any other method is a single point on those. This sort of step missed our check against measurements. Against 4 measured apparent activation energies, of silanes with silica's OH and of water with Al–CH₃, with zero-point terms added, r²SCAN+rVV10 was off by 0.27 eV on average (31% of their mean size), and too low in 2. On the same structures the error was 0.26 eV (30%) in HSE06-D3(BJ), 0.28 eV (33%) in rev-vdW-DF2, 0.48 eV (56%) in RPBE. Of 5 differences over 0.3 eV between those cases, r²SCAN+rVV10 had the right sign in 3, and was off by 0.45 eV (55%) on average. One reference was measured in supercritical CO₂, and one is our slope through two measured rates. No barrier of a metal precursor, or on a nitride, was checked. As a rough test of energies, one molecule's ligand exchanges in r²SCAN+rVV10 released this share of a whole cycle's measured heat, which includes the film's condensation: 72% for Al₂O₃. These checks, and any counts of repeated searches, are from calculations in our DFT code, another code. On our DFT code's structures for 81 cases, VASP's barriers and energies differed from that code's by a mean 0.016 eV in r²SCAN+rVV10 (1.4% of their mean size), by 0.009 eV or less in HSE06-D3(BJ) and RPBE (under 1%), and by 0.031 eV in rev-vdW-DF2 (3%). In the 38 quickest of 64 cases that were repeated whole, r²SCAN+rVV10's values differed by a median 0.013 eV (1%). But three of those searches ended with another path or site, and had values up to fourfold, or 1.5 eV, apart. RPBE has no dispersion term, so can put a state that dispersion binds, as it does a large adsorbed molecule, far too high. The methods' agreement is therefore also counted without it. A value “on a cluster” is a hybrid's on the slab, corrected to the named method on a cluster that is cut from it, and so isn't independent of that hybrid's."], "members": [{"member": "amorphous SiO₂ with 4.1 OH per nm²", "note": "Its own record lists a doubt. Its path starts with one bond already parted, for which no saddle was located. It lies at whichever site of one amorphous patch its own search chose, so a difference from another member can be that of their sites.", "r²SCAN+rVV10": -0.58, "CCSD(T) on a cluster": -0.5, "HSE06-D3(BJ)": -0.53, "rev-vdW-DF2": -0.54, "RPBE": -0.11, "ωB97M-V on a cluster": -0.5}, {"member": "α-cristobalite SiO₂(101) with 4.9 single silanols per nm²", "r²SCAN+rVV10": -0.73, "CCSD(T) on a cluster": -0.67, "HSE06-D3(BJ)": -0.7, "rev-vdW-DF2": -0.67, "RPBE": -0.33, "ωB97M-V on a cluster": -0.67}], "agreement": {"margin": 0.03, "all methods but CCSD(T) on a cluster and RPBE and ωB97M-V on a cluster": {"on_each_member's_sign": {"agree": 2, "disagree": 0}, "on_each_pair's_order": {"agree": 1, "disagree": 0}}, "all methods": {"on_each_member's_sign": {"agree": 2, "disagree": 0}, "on_each_pair's_order": {"agree": 1, "disagree": 0}}, "HSE06-D3(BJ) against r²SCAN+rVV10": {"on_each_member's_sign": {"agree": 2, "disagree": 0}, "on_each_pair's_order": {"agree": 1, "disagree": 0}, "mean_difference": 0.04, "mean_absolute_difference_as_percent_of_the_mean_size": 6.1, "mean_absolute_difference_in_changes_between_members_as_percent_of_their_mean_size": 13.3}, "rev-vdW-DF2 against r²SCAN+rVV10": {"on_each_member's_sign": {"agree": 2, "disagree": 0}, "on_each_pair's_order": {"agree": 1, "disagree": 0}, "mean_difference": 0.05, "mean_absolute_difference_as_percent_of_the_mean_size": 7.6, "mean_absolute_difference_in_changes_between_members_as_percent_of_their_mean_size": 13.3}, "CCSD(T) on a cluster against r²SCAN+rVV10": {"on_each_member's_sign": {"agree": 2, "disagree": 0}, "on_each_pair's_order": {"agree": 1, "disagree": 0}, "mean_difference": 0.07, "mean_absolute_difference_as_percent_of_the_mean_size": 10.7, "mean_absolute_difference_in_changes_between_members_as_percent_of_their_mean_size": 13.3}, "RPBE against r²SCAN+rVV10": {"on_each_member's_sign": {"agree": 2, "disagree": 0}, "on_each_pair's_order": {"agree": 1, "disagree": 0}, "mean_difference": 0.435, "mean_absolute_difference_as_percent_of_the_mean_size": 66.4, "mean_absolute_difference_in_changes_between_members_as_percent_of_their_mean_size": 46.7}, "ωB97M-V on a cluster against r²SCAN+rVV10": {"on_each_member's_sign": {"agree": 2, "disagree": 0}, "on_each_pair's_order": {"agree": 1, "disagree": 0}, "mean_difference": 0.07, "mean_absolute_difference_as_percent_of_the_mean_size": 10.7, "mean_absolute_difference_in_changes_between_members_as_percent_of_their_mean_size": 13.3}}}, {"quantity": "the reaction energy, in eV", "methods_and_checks": ["Plane-wave PAW DFT on slabs in VASP 6.6.1, with no zero-point terms. A learned potential proposed the structures, r²SCAN+rVV10 converged them, and any other method is a single point on those. This sort of step missed our check against measurements. Against 4 measured apparent activation energies, of silanes with silica's OH and of water with Al–CH₃, with zero-point terms added, r²SCAN+rVV10 was off by 0.27 eV on average (31% of their mean size), and too low in 2. On the same structures the error was 0.26 eV (30%) in HSE06-D3(BJ), 0.28 eV (33%) in rev-vdW-DF2, 0.48 eV (56%) in RPBE. Of 5 differences over 0.3 eV between those cases, r²SCAN+rVV10 had the right sign in 3, and was off by 0.45 eV (55%) on average. One reference was measured in supercritical CO₂, and one is our slope through two measured rates. No barrier of a metal precursor, or on a nitride, was checked. As a rough test of energies, one molecule's ligand exchanges in r²SCAN+rVV10 released this share of a whole cycle's measured heat, which includes the film's condensation: 72% for Al₂O₃. These checks, and any counts of repeated searches, are from calculations in our DFT code, another code. On our DFT code's structures for 81 cases, VASP's barriers and energies differed from that code's by a mean 0.016 eV in r²SCAN+rVV10 (1.4% of their mean size), by 0.009 eV or less in HSE06-D3(BJ) and RPBE (under 1%), and by 0.031 eV in rev-vdW-DF2 (3%). In the 38 quickest of 64 cases that were repeated whole, r²SCAN+rVV10's values differed by a median 0.013 eV (1%). But three of those searches ended with another path or site, and had values up to fourfold, or 1.5 eV, apart. RPBE has no dispersion term, so can put a state that dispersion binds, as it does a large adsorbed molecule, far too high. The methods' agreement is therefore also counted without it. A value “on a cluster” is a hybrid's on the slab, corrected to the named method on a cluster that is cut from it, and so isn't independent of that hybrid's."], "members": [{"member": "amorphous SiO₂ with 4.1 OH per nm²", "note": "Its own record lists a doubt. It lies at whichever site of one amorphous patch its own search chose, so a difference from another member can be that of their sites.", "r²SCAN+rVV10": -0.48, "HSE06-D3(BJ)": -0.41, "rev-vdW-DF2": -0.4, "RPBE": -0.82}, {"member": "α-cristobalite SiO₂(101) with 4.9 single silanols per nm²", "r²SCAN+rVV10": -0.63, "HSE06-D3(BJ)": -0.58, "rev-vdW-DF2": -0.53, "RPBE": -1.08}], "agreement": {"margin": 0.03, "all methods but RPBE": {"on_each_member's_sign": {"agree": 2, "disagree": 0}, "on_each_pair's_order": {"agree": 1, "disagree": 0}}, "all methods": {"on_each_member's_sign": {"agree": 2, "disagree": 0}, "on_each_pair's_order": {"agree": 1, "disagree": 0}}, "HSE06-D3(BJ) against r²SCAN+rVV10": {"on_each_member's_sign": {"agree": 2, "disagree": 0}, "on_each_pair's_order": {"agree": 1, "disagree": 0}, "mean_difference": 0.06, "mean_absolute_difference_as_percent_of_the_mean_size": 10.8, "mean_absolute_difference_in_changes_between_members_as_percent_of_their_mean_size": 13.3}, "rev-vdW-DF2 against r²SCAN+rVV10": {"on_each_member's_sign": {"agree": 2, "disagree": 0}, "on_each_pair's_order": {"agree": 1, "disagree": 0}, "mean_difference": 0.09, "mean_absolute_difference_as_percent_of_the_mean_size": 16.2, "mean_absolute_difference_in_changes_between_members_as_percent_of_their_mean_size": 13.3}, "RPBE against r²SCAN+rVV10": {"on_each_member's_sign": {"agree": 2, "disagree": 0}, "on_each_pair's_order": {"agree": 1, "disagree": 0}, "mean_difference": -0.395, "mean_absolute_difference_as_percent_of_the_mean_size": 71.2, "mean_absolute_difference_in_changes_between_members_as_percent_of_their_mean_size": 73.3}}}]}